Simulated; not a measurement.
{"formula": "Na5SnP3", "space_group": "P2_1/c", "property": "orbital make-up of the electronic states", "method": {"name": "r²SCAN, with Löwdin's projections of the states", "program": "our DFT code", "known_error": "In our tests on 61 crystals, our DFT code and VASP agreed within 0.05 eV on a centre and 1 point on a share nine times in ten, but another choice of orbitals often changes a share by 10 to 60% of itself, and typically moves a centre by 0.1 eV, or by 0.3 for an early metal's d and 0.7 for a metal's p."}, "notes": ["Our DFT code projects the states on free atoms' orbitals, made orthogonal by Löwdin's method, and our own script averages over energy, so counts and shares are approximate.", "A shell's centre is the mean energy of the middle 80% of its filled states, over all its element's atoms, and its marks are the means around their 10% and 90% points. Its count includes its share of the bonds, so a formally empty shell has one too.", "Energies are from the valence-band top, and states are counted down to −17 eV. A shell may have gaps between its marks, so its centre is a mean and needn't be a level. Weight in a distant band can pull a mark far out, and the centre too.", "The shares of the highest filled and the lowest empty state are means over any states that are degenerate with them. Those within 0.3 eV can differ, since a flatter band nearby can outweigh that state.", "The rest of the states lies in shells that aren't named, such as most elements' outer s, or in no orbital, as between the atoms. At the lowest empty state it is so large that the named shells are a poor description. Most metals' empty p shells aren't projected on, so their neighbours' counts and shares take in part of that weight.", "These states are calculated without spin–orbit coupling, which would split Sn 5p.", "The remaining notes are on the crystal's structure and ground state.", "The gap in r²SCAN is typically 20 to 30% too narrow, by our tests."], "structure": {"cell": {"a": 8.275, "b": 7.417, "c": 15.613, "beta": 121.54}, "sites": [["Na", "4e", 0.0037, 0.1611, 0.0817], ["Na", "4e", 0.092, 0.0028, 0.761], ["Na", "4e", 0.2545, 0.5202, 0.0887], ["Na", "4e", 0.3158, 0.6437, 0.7426], ["Na", "4e", 0.41, 0.0383, 0.0883], ["Sn", "4e", 0.3374, 0.1468, 0.4105], ["P", "4e", 0.0604, 0.2334, 0.9175], ["P", "4e", 0.3368, 0.703, 0.9295], ["P", "4e", 0.3597, 0.2441, 0.2633]], "relaxed_in": "r²SCAN", "starting_structure": "a measured one from the Crystallography Open Database"}, "values": {"filled_shells": {"Sn 5s": {"electrons_per_atom": 1.2, "centre_eV": -7.85, "lower_mark_eV": -11.3, "upper_mark_eV": -5.2}, "Sn 5p": {"electrons_per_atom": 2.4, "centre_eV": null, "lower_mark_eV": null, "upper_mark_eV": -1.8}, "P 3p": {"electrons_per_atom": 4.4, "centre_eV": -1.37, "lower_mark_eV": -3.7, "upper_mark_eV": -0.3}}, "shares_within_0.3_eV_of_the_valence_band_top_percent": {"P 3p": 95, "the rest": 4}, "shares_within_0.3_eV_of_the_conduction_band_bottom_percent": {"P 3p": 37, "Sn 5s": 24, "Sn 5p": 7, "the rest": 32}, "shares_of_the_highest_filled_state_percent": {"P 3p": 97, "the rest": 2}, "shares_of_the_lowest_empty_state_percent": {"P 3p": 13, "Sn 5s": 7, "Sn 5p": 1, "the rest": 80}}, "ground_state": {"method": "r²SCAN", "program": "our DFT code", "energy_above_hull_meV_per_atom": 0, "magnetic_order": "none"}, "notes_on_the_results": {"notes": ["Part of Sn 5p lies far down, among the s bands, which pull its lower mark down to −9.4 eV, and can pull its centre too, which comes out at −4.36 eV, so neither is given as a value."]}, "run_times": {"this_property": ["Our DFT code, r²SCAN single point with density of states (36 atoms, 36 k-points, 280-point k-mesh for the density of states): 2.0 min on 16 vCPUs (AMD EPYC)."]}}